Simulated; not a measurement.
{"subject": "In₂O₃ with Mn on 3.12% of the In sites (9.5×10²⁰ cm⁻³)", "series": ["Dopants on 3.12% of the In sites of In₂O₃ (9.5×10²⁰ cm⁻³)", "Mn on In in In₂O₃"], "host": {"name": "In₂O₃", "space_group": "Ia-3", "conventional_vectors_ang": {"a": [0.0, 0.0, -10.157], "b": [0.0, 10.157, 0.0], "c": [10.157, 0.0, 0.0]}, "about": "Its lattice was relaxed beforehand in our DFT code, with r²SCAN.", "conduction_edge_at": "Γ", "valence_edge_at": "0.19 of the way from Γ to H"}, "cell": {"about": "One neutral dopant in a periodic cell with the undoped lattice, so the dopants form an ordered array, all of them substitutional, with no pairs, clusters or compensating defects. It doesn't show whether so much can be dissolved, or how much of it would be active in a real sample. In particular, one neutral dopant can't form a negative DX centre by taking another's electron.", "formula": "In31O48Mn", "nearest_dopants_apart_ang": 10.2, "vectors_ang": [[10.157, 0.0, 0.0], [0.0, 10.157, 0.0], [0.0, 0.0, 10.157]]}, "structure": {"method": "r²SCAN in VASP 6.6.1 (our patched build), on a k-mesh of 3×3×3, through Γ, with our own optimiser. PBEsol first relaxed 14 starts with no symmetry in a cell of 80 atoms: the dopant on each of the 2 distinct sites, and on the best one or two, with its neighbours moved out or in, with a bond broken in either of two ways, and shaken. r²SCAN then relaxed the lowest few there, each with the symmetry that it nearly had, and the best once more with no symmetry and a bond stretched. That search was repeated in a cell of 40 atoms, where free electrons cost more, and its best form, if new, was tried too. A form with less symmetry is taken only if it's lower by about 0.03 eV. In r²SCAN, a dopant whose valence differs from the replaced atom's began with a moment, and unless one is given lost it, or was lower without it. A hybrid's own relaxation, which wasn't run, might trap a carrier that this leaves free.", "known_error": "The search can miss a lower form for a dopant with two or more spare electrons. ", "site": "In 24d, beside 6 O", "point_group": "2", "keeps_the_site's_symmetry": true, "dopant's_move_ang": 0.09, "bonds_ang": ["O 1.932", "O 1.932", "O 2.083", "O 2.083", "O 2.282", "O 2.282"], "moment_bohr_magnetons": 4.0, "the_replaced_atom's_bonds_ang": ["O 2.135", "O 2.135", "O 2.205", "O 2.205", "O 2.228", "O 2.228"], "atoms_near_the_dopant_ang": ["Mn 0.000 0.000 0.000", "O -1.374 -0.884 -1.031", "O -1.374 0.884 1.031", "O 1.235 -1.278 -1.086", "O 1.235 1.278 1.086", "O 0.858 -1.374 1.606", "O 0.858 1.374 -1.606", "In -0.229 -2.157 -2.501", "In -0.229 2.157 2.501", "In 2.269 -0.034 2.517", "In 2.269 0.034 -2.517", "In 2.253 -2.511 0.360", "In 2.253 2.511 -0.360", "In -2.766 0.026 -2.530", "In -2.766 -0.026 2.530", "In -2.775 -2.533 -0.328", "In -2.775 2.533 0.328", "In -0.245 -2.893 2.551", "In -0.245 2.893 -2.551", "O 3.651 0.977 -1.118", "O 3.651 -0.977 1.118", "O -1.368 -1.353 3.537", "O -1.368 1.353 -3.537", "O 0.954 -0.959 -3.945", "O 0.954 0.959 3.945", "O -3.750 -1.431 1.203", "O -3.750 1.431 -1.203"], "other_forms": [{"energy_over_it_eV": 0.29, "site": "In 8b, beside 6 O", "point_group": "-3", "keeps_the_site's_symmetry": true, "dopant's_move_ang": 0.0, "bonds_ang": ["O 2.066", "O 2.066", "O 2.066", "O 2.066", "O 2.066", "O 2.066"], "moment_bohr_magnetons": 3.93}], "notes": ["Another site or form lies close, and the other methods might prefer it."]}, "lattice_strain": {"method": "r²SCAN in VASP 6.6.1 (our patched build): the doped cell's stress, less the undoped cell's and corrected for the plane waves' cutoff and the forces left on its atoms, over the host's stiffness. This is the strain that would free the cell, to first order, averaged over the dopant's orientations. It includes the free carriers' own effect. The bands below are at the undoped lattice, and the gap's further change is the undoped host's under this strain, in r²SCAN.", "known_error": "Against measured lattices, for 17 dopants in Si, Ge, diamond, GaAs, GaSb and two oxides, the median error in the strain over the dopants' density was 0.25 Å³, or 9%, with every sign right, which passed our check. In those oxides, Nb's in SrTiO₃ was 1% too large, and Sn's in In₂O₃ 37% too small. It has no layered host.", "mean_linear_strain_percent": -0.187, "linear_strain_over_the_dopants'_density_ang3": -1.96, "gap's_further_change_eV": 0.032}, "bands": {"method": "Each method is a self-consistent run in VASP 6.6.1 (our patched build) on the structure above, with a Gaussian smearing of 0.08 eV and no spin–orbit coupling. Our own script unfolds its orbitals by projecting them on the host's Bloch states. A doped cell's band edge is where most of the weight of the host's edge state has gone, so the dopant's own states may lie in the gap beyond it. Where the dopant splits degenerate states, an edge or valley is the mean of those that fold onto one k-point of the cell. Changes are from the same cell with no dopant, and an edge's own shift is against the mean potential at the cores of the host's atoms beyond the dopant's neighbours. A share on an atom is that of the weight within all the atoms' spheres. Carriers count as free where over half of their orbital (or 35%, if that gives a whole number of them) lies on the host's few states nearest the edge, or nearly all on its nearest dozen, and the edge itself holds some. Two filled orbitals that share one such state evenly count as one. The plane waves reach 430 eV, with the PAW files In_d_GW, Mn_pv and O_GW. The array folds host states near the conduction edge onto each other, and the dopant's self-consistent potential mixes them. The scattering potential is the root-mean-square matrix element between those that first become nearly level, about 1.21 eV from the edge and 0.62 Å⁻¹ apart, times the cell's volume. Where a second band is nearly level at the same wavevector, the mean includes the element with it too, which may be zero by symmetry. In the Born approximation the rate of scattering between them goes as its square. It isn't a mobility, and says nothing of scattering between other states. It's left out where the dopant mixes them strongly with further levels. Levels are from the doped cell's valence edge, and their ranges are over the k-points that were run. The dopant's own are the states with over a quarter of their weight on it, within the energies that were looked at.", "known_error": "Which of a dopant's carriers are bound, and its own levels, weren't checked against measurements, and one dopant in a cell can't be a mixture of charge states. Mo on 6.25% of In₂O₃'s In sites has no free electrons here in HSE06, though measured Mo-doped films have 2 to 5×10²⁰ cm⁻³. In our tests on F in ZnO and Al in Si, a cutoff of 620 eV with finer grids moved the meta-GGAs' change of gap, Fermi level and mass by at most 1%. For Al in 54 atoms of Si, a finer k-mesh moved HSE06's by 3%, 1% and under 1%. The array's shape matters. For 147 dopants in two shapes of cell, scaled to one concentration, r²SCAN's change of gap differed by a median of 0.012 eV (28% of it), and for one in ten by over 0.04 eV, or more than its own size. ", "HSE06, a screened hybrid": {"k_mesh": "2×2×2, shifted off Γ", "spin": "It was started with a moment, and the array's moments are all parallel. An edge's level is the two spins' mean.", "outcome": "It gives no free carriers.", "moment_bohr_magnetons": {"cell": 4.0, "in_the_dopant's_sphere": 3.84, "in_its_neighbours'": -0.02}, "undoped_gap_eV": 2.587, "gap_change_eV": 0.048, "conduction_edge": {"shift_eV": 0.074, "weight_kept_percent": 99, "on_the_dopant_percent": 0.7, "minority_spin_over_majority_eV": 0.008}, "valence_edge": {"shift_eV": 0.026, "weight_kept_percent": 94, "on_the_dopant_percent": 1.5, "split_in_the_majority_spin_between": [{"shift_eV": -0.066, "weight_percent": 27}, {"shift_eV": 0.063, "weight_percent": 66}], "minority_spin_over_majority_eV": 0.005}, "gap_between_the_cell's_filled_and_empty_bands_at_the_k_points_run_eV": 2.04, "impurity_bands_in_the_gap": [{"spin": "majority", "mean_eV": 0.58, "range_eV": [0.56, 0.59], "filled_percent": 100, "on_the_dopant_percent": 32, "on_its_neighbours_percent": 50, "can_hold_electrons": 1}], "dopant's_own_levels": [{"shell": "d", "lies": "in the gap", "spin": "majority", "mean_eV": 0.58, "range_eV": [0.57, 0.59], "filled_percent": 100, "on_the_dopant_percent": 33}, {"shell": "d", "lies": "in the conduction band", "spin": "majority", "mean_eV": 3.74, "range_eV": [3.72, 3.77], "filled_percent": 0, "on_the_dopant_percent": 56}, {"shell": "d", "lies": "in the conduction band", "spin": "minority", "mean_eV": 6.0, "range_eV": [5.59, 6.55], "filled_percent": 0, "on_the_dopant_percent": 66}], "energies_looked_at_eV": [-1.1, 6.1], "notes": ["The cell's own gap is narrower than that between these edges, since other states lie between them."]}, "r²SCAN, a meta-GGA": {"k_mesh": "3×3×3, through Γ", "spin": "It was started with a moment, and the array's moments are all parallel. An edge's level is the two spins' mean.", "outcome": "It gives no free carriers.", "moment_bohr_magnetons": {"cell": 4.0, "in_the_dopant's_sphere": 3.78, "in_its_neighbours'": 0.01}, "undoped_gap_eV": 1.647, "gap_change_eV": 0.064, "conduction_edge": {"shift_eV": 0.077, "weight_kept_percent": 98, "on_the_dopant_percent": 1.0, "minority_spin_over_majority_eV": 0.005}, "valence_edge": {"shift_eV": 0.013, "weight_kept_percent": 85, "on_the_dopant_percent": 1.6, "split_in_the_majority_spin_between": [{"shift_eV": -0.05, "weight_percent": 12}, {"shift_eV": 0.012, "weight_percent": 71}, {"shift_eV": 0.213, "weight_percent": 10}], "minority_spin_over_majority_eV": 0.027}, "gap_between_the_cell's_filled_and_empty_bands_at_the_k_points_run_eV": 0.615, "conduction_band_at_the_level_that_one_electron_for_each_dopant_would_reach": {"slope_over_the_undoped_band's": 0.96, "with_only_the_seven_nearest_put_down_to_the_array": 0.96, "with_the_array's_own_slowing": 0.95, "weight_kept_percent": 93, "on_the_dopant_percent": 3.3, "mostly_in_its_shell": "d", "on_the_replaced_atom_when_undoped_percent": 1.7}, "scattering_potential_for_electrons_eV_ang3": 43.0, "impurity_bands_in_the_gap": [{"spin": "majority", "mean_eV": 0.15, "range_eV": [0.11, 0.21], "filled_percent": 100, "on_the_dopant_percent": 35, "on_its_neighbours_percent": 31, "can_hold_electrons": 1}, {"spin": "majority", "mean_eV": 1.08, "range_eV": [1.06, 1.09], "filled_percent": 100, "on_the_dopant_percent": 52, "on_its_neighbours_percent": 37, "can_hold_electrons": 1}], "dopant's_own_levels": [{"shell": "d", "lies": "in the gap", "spin": "majority", "mean_eV": 0.15, "range_eV": [0.11, 0.21], "filled_percent": 100, "on_the_dopant_percent": 35}, {"shell": "d", "lies": "in the gap", "spin": "majority", "mean_eV": 1.08, "range_eV": [1.06, 1.09], "filled_percent": 100, "on_the_dopant_percent": 52}, {"shell": "d", "lies": "in the conduction band", "spin": "majority", "mean_eV": 2.59, "range_eV": [2.57, 2.62], "filled_percent": 0, "on_the_dopant_percent": 58}, {"shell": "d", "lies": "in the conduction band", "spin": "minority", "mean_eV": 4.45, "range_eV": [3.98, 5.14], "filled_percent": 0, "on_the_dopant_percent": 70}], "energies_looked_at_eV": [-1.1, 5.2], "notes": ["The cell's own gap is narrower than that between these edges, since other states lie between them."]}, "TASK, a meta-GGA made for band gaps": {"k_mesh": "3×3×3, through Γ", "spin": "It was started with a moment, and the array's moments are all parallel. An edge's level is the two spins' mean.", "outcome": "It gives no free carriers.", "moment_bohr_magnetons": {"cell": 4.0, "in_the_dopant's_sphere": 3.96, "in_its_neighbours'": -0.17}, "undoped_gap_eV": 2.672, "gap_change_eV": 0.043, "conduction_edge": {"shift_eV": 0.071, "weight_kept_percent": 99, "on_the_dopant_percent": 0.5, "minority_spin_over_majority_eV": 0.02}, "valence_edge": {"shift_eV": 0.028, "weight_kept_percent": 94, "on_the_dopant_percent": 4.2, "split_in_the_majority_spin_between": [{"shift_eV": -0.045, "weight_percent": 12}, {"shift_eV": 0.01, "weight_percent": 62}, {"shift_eV": 0.175, "weight_percent": 18}], "minority_spin_over_majority_eV": -0.005}, "gap_between_the_cell's_filled_and_empty_bands_at_the_k_points_run_eV": 1.356, "conduction_band_at_the_level_that_one_electron_for_each_dopant_would_reach": {"slope_over_the_undoped_band's": 0.98, "with_only_the_seven_nearest_put_down_to_the_array": 0.98, "with_the_array's_own_slowing": 0.97, "weight_kept_percent": 98, "on_the_dopant_percent": 0.6, "mostly_in_its_shell": "d", "on_the_replaced_atom_when_undoped_percent": 1.7}, "scattering_potential_for_electrons_eV_ang3": 51.0, "impurity_bands_in_the_gap": [{"spin": "majority", "mean_eV": 0.09, "range_eV": [0.05, 0.15], "filled_percent": 100, "on_the_dopant_percent": 23, "on_its_neighbours_percent": 33, "can_hold_electrons": 1}, {"spin": "majority", "mean_eV": 0.96, "range_eV": [0.94, 0.97], "filled_percent": 100, "on_the_dopant_percent": 46, "on_its_neighbours_percent": 42, "can_hold_electrons": 1}, {"spin": "majority", "mean_eV": 2.34, "range_eV": [2.33, 2.35], "filled_percent": 0, "on_the_dopant_percent": 56, "on_its_neighbours_percent": 35, "can_hold_electrons": 1}], "dopant's_own_levels": [{"shell": "d", "lies": "in the gap", "spin": "majority", "mean_eV": 0.96, "range_eV": [0.94, 0.97], "filled_percent": 100, "on_the_dopant_percent": 46}, {"shell": "d", "lies": "in the gap", "spin": "majority", "mean_eV": 2.34, "range_eV": [2.33, 2.35], "filled_percent": 0, "on_the_dopant_percent": 56}, {"shell": "d", "lies": "in the conduction band", "spin": "minority", "mean_eV": 5.21, "range_eV": [4.89, 5.37], "filled_percent": 0, "on_the_dopant_percent": 83}, {"shell": "d", "lies": "in the conduction band", "spin": "minority", "mean_eV": 5.89, "range_eV": [5.64, 6.09], "filled_percent": 0, "on_the_dopant_percent": 54}], "energies_looked_at_eV": [-1.2, 6.2], "notes": ["The cell's own gap is narrower than that between these edges, since other states lie between them."]}, "LAK, a meta-GGA made for gaps and bonding": {"k_mesh": "3×3×3, through Γ", "spin": "It was started with a moment, and the array's moments are all parallel. An edge's level is the two spins' mean.", "outcome": "It gives no free carriers.", "moment_bohr_magnetons": {"cell": 4.0, "in_the_dopant's_sphere": 3.77, "in_its_neighbours'": 0.03}, "undoped_gap_eV": 1.913, "gap_change_eV": 0.059, "conduction_edge": {"shift_eV": 0.072, "weight_kept_percent": 98, "on_the_dopant_percent": 0.9, "minority_spin_over_majority_eV": 0.003}, "valence_edge": {"shift_eV": 0.013, "weight_kept_percent": 81, "on_the_dopant_percent": 1.9, "split_in_the_majority_spin_between": [{"shift_eV": -0.048, "weight_percent": 13}, {"shift_eV": 0.01, "weight_percent": 67}, {"shift_eV": 0.181, "weight_percent": 13}], "minority_spin_over_majority_eV": 0.032}, "gap_between_the_cell's_filled_and_empty_bands_at_the_k_points_run_eV": 0.921, "conduction_band_at_the_level_that_one_electron_for_each_dopant_would_reach": {"slope_over_the_undoped_band's": 0.97, "with_only_the_seven_nearest_put_down_to_the_array": 0.97, "with_the_array's_own_slowing": 0.97, "weight_kept_percent": 96, "on_the_dopant_percent": 2.3, "mostly_in_its_shell": "d", "on_the_replaced_atom_when_undoped_percent": 1.7}, "scattering_potential_for_electrons_eV_ang3": 43.0, "impurity_bands_in_the_gap": [{"spin": "majority", "mean_eV": 0.12, "range_eV": [0.08, 0.17], "filled_percent": 100, "on_the_dopant_percent": 29, "on_its_neighbours_percent": 32, "can_hold_electrons": 1}, {"spin": "majority", "mean_eV": 1.04, "range_eV": [1.02, 1.05], "filled_percent": 100, "on_the_dopant_percent": 50, "on_its_neighbours_percent": 39, "can_hold_electrons": 1}], "dopant's_own_levels": [{"shell": "d", "lies": "in the gap", "spin": "majority", "mean_eV": 0.12, "range_eV": [0.08, 0.17], "filled_percent": 100, "on_the_dopant_percent": 29}, {"shell": "d", "lies": "in the gap", "spin": "majority", "mean_eV": 1.04, "range_eV": [1.02, 1.05], "filled_percent": 100, "on_the_dopant_percent": 50}, {"shell": "d", "lies": "in the conduction band", "spin": "majority", "mean_eV": 2.71, "range_eV": [2.69, 2.73], "filled_percent": 0, "on_the_dopant_percent": 61}, {"shell": "d", "lies": "in the conduction band", "spin": "minority", "mean_eV": 4.74, "range_eV": [4.22, 5.6], "filled_percent": 0, "on_the_dopant_percent": 70}], "energies_looked_at_eV": [-1.1, 5.5], "notes": ["The cell's own gap is narrower than that between these edges, since other states lie between them."]}, "agreement": "The methods agree on the number of free carriers. At the undoped lattice the gap widens in HSE06, r²SCAN, TASK and LAK."}, "run_times": ["PBEsol relaxation of a doped cell in VASP, 12 runs (80 atoms): 369 to 1,374 s each on 16 vCPUs (AMD EPYC, Intel Xeon).", "PBEsol relaxation of a doped cell in VASP, 16 runs (40 to 80 atoms): 137 to 878 s each on 8 vCPUs (AMD EPYC, Intel Xeon).", "r²SCAN relaxation of a doped cell in VASP, 10 runs (40 to 80 atoms): 1,498 to 9,661 s each on 32 vCPUs (AMD EPYC, Intel Xeon).", "r²SCAN relaxation of a doped cell in VASP (40 atoms): 2,788 s on 16 vCPUs (AMD EPYC).", "r²SCAN bands of the doped cell in VASP (80 atoms): 3,211 s on 32 vCPUs (AMD EPYC).", "r²SCAN bands of the undoped cell in VASP (80 atoms): 659 s on 32 vCPUs (AMD EPYC).", "TASK bands of the doped cell in VASP (80 atoms): 3,706 s on 32 vCPUs (Intel Xeon).", "the undoped cell's bands in VASP, with no result: 1,878 s on 32 vCPUs (Intel Xeon).", "TASK bands of the undoped cell in VASP (80 atoms): 966 s on 32 vCPUs (AMD EPYC).", "LAK bands of the doped cell in VASP (80 atoms): 2,023 s on 32 vCPUs (Intel Xeon).", "LAK bands of the undoped cell in VASP (80 atoms): 661 s on 32 vCPUs (Intel Xeon).", "HSE06 bands of the doped cell in VASP (80 atoms): 14,314 s on 32 vCPUs (Intel Xeon).", "HSE06 bands of the undoped cell in VASP (80 atoms): 4,072 s on 32 vCPUs (AMD EPYC).", "r²SCAN stress of the doped cell in VASP (80 atoms): 3,447 s on 32 vCPUs (Intel Xeon).", "r²SCAN stress of the undoped cell in VASP (80 atoms): 1,470 s on 16 vCPUs (AMD EPYC)."]}